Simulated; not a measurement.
{"formula": "Y2Sc2C2N", "space_group": "C2/m", "property": "magnetic ground state among collinear orders", "method": {"name": "r²SCAN", "program": "dft", "known_error": "On metals with no moment on V to Ni or in an f shell in our tests, it told rightly whether a magnet has a net moment or is an antiferromagnet in 4 of 7, gave moments to 7 of 18 that have no magnetic order, and made weak magnets' moments several times too large. Its competing phases and elements may have used any of our builds. Put on one zero, their energies agreed within 0.13 meV per atom in nine of ten, but about one magnetic run in fifty ended in another state."}, "notes": ["The moments are spins alone, and a site's is that within a sphere whose radius is about 0.4 of its atom's shortest bond.", "The polarisation is averaged over about 0.1 eV.", "r²SCAN can give a metal moments that are too large, or that the real one lacks, and can choose the wrong order."], "caution": "Some of these results are doubtful; see the notes after them.", "values": {"magnetic_order": "ferromagnetic", "kind_of_order_is_decided_in_this_method": false, "net_moment_μB_per_formula_unit": 0.95, "magnetisation_T": 0.097, "site_moments_μB": {"Y": 0.05, "Sc": 0.06}, "spin_polarisation_at_fermi_level_percent": 39, "list_of_orders": [{"order": "parallel spins", "energy_meV_per_magnetic_atom": 0}, {"order": "no moments", "energy_meV_per_magnetic_atom": 34}]}, "structure": {"cell": {"a": 12.072, "b": 3.545, "c": 5.793, "beta": 111.81}, "sites": [["Y", "4i", 0.3757, 0, 0.7038], ["Sc", "4i", 0.1423, 0, 0.8468], ["C", "4i", 0.2744, 0, 0.2534], ["N", "2a", 0, 0, 0]], "relaxed_in": "r²SCAN", "starting_structure": "a calculated one from the Alexandria database"}, "ground_state": {"method": "r²SCAN", "program": "dft", "energy_above_hull_meV_per_atom": 95}, "notes_on_the_results": {"notes": ["By their coarse meshes of k-points, the list's energies can be several meV off.", "The magnetic order is undecided, since a rougher run with opposed spins, which are slight within the atomic spheres, ended near or below parallel spins and wasn't followed up. The values are for the lowest of the other states. The pairs that N bridges at over 140° are Sc–N–Sc at 4.41 Å (180°); and Y–N–Y at 5.07 Å (180°).", "No state is clearly lower than this one, of those found from seven collinear starts. The list's distances and energies, per Y or Sc atom, are from rougher runs with fewer k-points, on the structure relaxed from parallel spins. With the two compared states relaxed and with the full k-points, the best other state lies 32 meV per Y or Sc atom higher. Most of the moment lies outside the spheres of the atoms that count as magnetic, so these energies aren't couplings between those atoms' spins. One rougher run, whose opposed spins are slight within the atomic spheres, ended 0.7 meV per Y or Sc atom below parallel spins, and isn't counted among the other states. So parallel spins may lead by less or not at all.", "It isn't a half-metal: the minority spin has a gap of 0.60 eV, but the Fermi level lies 0.27 eV above it."]}}